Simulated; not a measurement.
{"material": "amorphous La₂Hf₂O₇", "defect": "F in place of O", "method": "These results are calculated by density functional theory, in the hybrid HSE06 unless a key names another functional. The film is modelled by 6 periodic cells, with no surface, which were chosen from 8 for a low energy and a wide gap. First the learned potential PET-MAD-S 1.6 quenched them from the melt at about 80 K/ps, with springs to keep hot anions from pairing. r²SCAN then aged each by keeping whichever of over 100 local disturbances lowered it, and r²SCAN+rVV10 relaxed it to zero stress. Plain r²SCAN then relaxed its atoms once more. Each site is a random O atom of a cell. The film only relaxes about the defect, and isn't melted or annealed with it, so an impurity that was there during growth may be bonded otherwise. Our plane-wave PAW DFT code relaxed each charge at fixed volume and spin, first in r²SCAN (500 eV) from distorted starts and from the neighbouring charges' structures, and then in HSE06 (450 eV) from the best of those, at Γ. Spin–orbit coupling and zero-point motion are left out. Charged cells have Kumagai and Oba's correction, and vertical levels that of Gake et al., both in our own code, with the film's dielectric constants from perturbation theory in r²SCAN, at Γ in one to three of its cells.", "known_error": "In our tests, mostly on vacancies, H and main-group guests in oxides and nitrides, a site's thermodynamic level in HSE06 moved by 0.05 eV in VASP at the same structures (root mean square), by 0.2 in a cell four times as large, and by 0.2 with 60% more starts, which moved a mean of six sites by 0.1. Most hardly moved, and a few by 1 eV or more. Those starts moved HSE06's vertical levels by 0.4 eV, and formation energies in both HSE06 and r²SCAN by 0.2, apart from two sites in Si₃N₄. Where we compared them, HSE06's gaps of such cells lay from about 1.5 eV under measured ones (SiO₂ and AlN) to about 1 over (Nb₂O₅), so whether a level near an edge is in a real film's gap isn't settled.", "check_against_measurements": "In HSE06, eleven vertical levels in amorphous oxides were 0.9 eV from measured absorption, photoemission and detrapping energies (root mean square), which misses our bar of 0.6, though an absorption also has the attraction that these leave out. The error in a change was 1.2 eV, against 2.1 for predicting none. HSE06's thermodynamic levels in two silicate glasses failed against redox potentials in melts: under 80% of pairs were in order, and changes were worse than predicting none. A melt compensates each charge and these cells don't, and the errors follow the defect's charge, by about 1 eV for each unit.", "definitions": "A level is the Fermi level at which two relaxed charges are equal in energy, whatever barrier lies between them. A vertical level keeps the atoms of its first charge, and has no attraction between electron and hole. Each method's edges are its own highest filled and lowest empty levels of the same cell with nothing added. They can be tail states, and they and the film's own traps can lie on the miscoordinated atoms that a fast quench leaves. U is the level at which a charge gains an electron less that at which it loses one. It is given only at sites where every carrier is on or beside the defect, so its mean needn't be the difference of the mean levels. A carrier counts as spread if under about half of it lies in a sphere of 15 atoms' volume. So small a cell can't hold a shallow, hydrogen-like state. A state with no unpaired electron is spin-restricted. Each method has its own state of each charge, which is the lowest that it found, except that one with a spread carrier has to be 0.7 eV lower to count, and one with a carrier trapped elsewhere 0.5 eV. Charges that weren't tried can be lower, as the film itself can trap further carriers. A bond is any contact within 0.45 Å of the covalent radii's sum that no third atom bridges at over 80°. Formation energies have the Fermi level at the method's own valence edge, and exchange atoms with F₂ molecules and O₂ molecules. They leave out what the glass itself gained, where undoing the defect shows a gain. An atom's spin or share is that in its Voronoi cell.", "charges_tried": ["+1", "0", "−1"], "site": "2 of 6", "place_angstrom": [5.65, 10.54, 3.06], "bonds_of_the_O_that_was_there_in_r2scan": "Hf at 1.99, Hf at 2.04, La at 2.33 Å", "the_host_cells_atoms_by_number_of_bonds_in_r2scan": {"Hf": {"5": 1, "6": 17, "7": 2}, "La": {"6": 1, "7": 10, "8": 9}, "O": {"3": 13, "4": 55, "5": 2}}, "structure_before_relaxing_made_from_the_r2scan_host": {"lattice_angstrom": [[11.857, -0.414, -0.099], [-0.416, 11.596, -0.217], [-0.102, -0.222, 11.508]], "positions_angstrom": {"Hf1": [1.47, 8.93, 4.31], "Hf2": [7.55, 11.41, 9.26], "Hf3": [2.29, 0.39, 5.08], "Hf4": [8.25, 9.56, 6.83], "Hf5": [4.91, 8.23, 5.99], "Hf6": [11.11, 3.63, 7.07], "Hf7": [2.68, 2.45, 7.59], "Hf8": [8.72, 3.78, 10.34], "Hf9": [5.84, 8.78, 2.05], "Hf10": [3.91, 6.33, 3.32], "Hf11": [2.47, 0.66, 10.66], "Hf12": [2.04, 5.89, 6.21], "Hf13": [1.35, 3.38, 4.1], "Hf14": [3.97, 5.89, 11.33], "Hf15": [1.48, 6.65, 9.42], "Hf16": [10.89, 9.5, 9.53], "Hf17": [10.26, 7.0, 11.41], "Hf18": [7.69, -0.51, 4.3], "Hf19": [4.22, 3.43, 1.7], "Hf20": [9.77, 8.72, 3.21], "La21": [5.21, -0.06, 6.84], "La22": [10.74, 7.18, 7.08], "La23": [10.96, 1.38, 10.07], "La24": [7.7, 6.03, 5.31], "La25": [7.95, 2.4, 7.23], "La26": [4.32, 0.1, 2.28], "La27": [1.73, 8.95, 0.97], "La28": [7.31, 5.66, 1.47], "La29": [10.96, 5.64, 3.89], "La30": [11.07, 0.12, 6.3], "La31": [4.85, 9.31, 10.22], "La32": [5.19, 2.8, 4.82], "La33": [0.51, 0.69, 2.02], "La34": [8.5, 10.74, 0.86], "La35": [9.25, 2.46, 13.62], "La36": [2.11, 9.68, 7.72], "La37": [7.42, 7.18, 9.24], "La38": [0.96, 4.46, 0.63], "La39": [5.74, 2.06, 10.44], "La40": [5.1, 4.9, 7.87], "O41": [9.47, 7.31, 1.72], "O42": [0.18, 6.56, 11.34], "O43": [2.83, 4.45, 7.37], "O44": [2.36, 5.15, 4.14], "O45": [7.68, 3.36, 12.08], "O46": [3.18, 9.29, 5.47], "O47": [6.01, 6.85, 7.01], "O48": [8.44, 7.58, 7.09], "O49": [0.46, 4.56, 5.57], "O50": [6.06, 12.42, 8.31], "O51": [9.37, 10.76, 10.06], "O52": [0.77, 7.41, 5.57], "O53": [10.29, 9.56, 7.52], "O54": [0.75, -0.14, 9.64], "O55": [4.74, 2.51, 7.17], "O56": [2.75, 0.4, 7.08], "O57": [2.85, 7.63, 10.77], "O58": [10.05, 2.2, 6.11], "O59": [8.96, -0.02, 7.62], "O60": [8.43, 0.64, 2.88], "O61": [0.64, 10.4, 5.58], "O62": [9.88, 5.11, 6.14], "O63": [6.47, 9.71, 5.75], "O64": [8.68, 4.9, 3.2], "O65": [0.57, 1.38, 4.38], "O66": [9.73, 7.69, 9.58], "O67": [5.12, 4.34, 0.11], "O68": [0.5, 8.48, 9.04], "O69": [8.51, 1.71, 10.03], "O70": [-0.65, 9.48, 0.07], "O71": [7.18, 9.48, 8.64], "O72": [-0.2, 3.97, 2.82], "O73": [-0.09, 8.36, 3.09], "O74": [9.03, 10.28, 4.98], "O75": [2.38, 5.06, 10.33], "O76": [3.85, 6.52, 5.47], "O77": [6.32, 11.29, 10.86], "O78": [8.59, 5.75, 10.93], "O79": [9.68, 7.43, 4.75], "O80": [12.14, 5.31, 7.94], "O81": [10.36, 10.38, 2.35], "O82": [3.57, -0.82, 9.81], "O83": [0.52, 2.46, 7.78], "O84": [4.5, 9.31, 7.7], "O85": [6.87, 8.73, 0.28], "O86": [2.62, 2.49, 5.44], "O87": [9.87, 3.48, 8.65], "O88": [2.58, 7.15, 7.83], "O89": [4.27, 9.59, 1.01], "O90": [10.33, 0.79, 12.39], "O91": [1.82, 11.26, 0.56], "O92": [6.94, 0.99, 5.46], "O93": [1.8, 10.71, 3.19], "O94": [10.45, 3.43, 11.41], "O95": [7.0, 3.92, 9.13], "O96": [7.82, 9.27, 2.79], "O97": [5.08, 6.91, 1.48], "O98": [4.06, 1.74, 0.41], "O99": [5.15, 4.68, 3.15], "O100": [6.73, 4.14, 6.11], "O101": [5.57, 7.63, 3.92], "O102": [2.45, 2.71, 2.51], "O103": [5.44, 2.16, 2.59], "O104": [2.64, 7.91, 2.95], "O105": [3.31, 2.07, 9.43], "O106": [3.05, 5.3, 1.53], "O107": [5.27, 6.45, 9.89], "O108": [12.99, 1.82, -0.18], "O109": [3.8, 12.15, 4.46], "F110": [5.65, 10.54, 3.06]}}, "gap_in_hse06_ev": 5.18, "gap_in_r2scan_ev": 4.05, "levels": [{"charges": "+1/0", "above_valence_edge_in_hse06_ev": 4.31, "below_conduction_edge_in_hse06_ev": 0.87, "above_valence_edge_in_r2scan_ev": 3.47, "notes_on_hse06": ["Here a carrier lies mainly on the film's atoms beyond the defect's first neighbours at charge 0, in a trap that the film has anyway or that the defect made."]}, {"charges": "0/−1", "above_valence_edge_in_hse06_ev": 4.55, "below_conduction_edge_in_hse06_ev": 0.63, "above_valence_edge_in_r2scan_ev": 3.81, "notes_on_hse06": ["Here a carrier lies mainly on the film's atoms beyond the defect's first neighbours at charge 0 and −1, in a trap that the film has anyway or that the defect made."]}], "states_in_hse06": [{"charge": "+1", "unpaired_electrons": 0, "lowest_of_the_charges_tried_at_fermi_levels": "below 4.31 eV", "formation_energy_in_hse06_ev": -3.64, "formation_energy_in_r2scan_ev": -2.86, "correction_included_in_hse06_ev": 0.08, "bonds_of_the_added_F": "Hf at 2.11, Hf at 2.19, La at 2.45 Å", "unpaired_electrons_tried_in_either_method": [0], "starts": {"HSE06": 1, "r²SCAN": 7}, "largest_force_ev_per_angstrom": 0.018, "relaxed_positions_of_atoms_that_moved_over_0.15_angstrom": {"F110": [5.58, 10.53, 3.2]}}, {"charge": "0", "unpaired_electrons": 1, "carriers": "some trapped elsewhere in the film", "lowest_of_the_charges_tried_at_fermi_levels": "above 4.31 eV and below 4.55 eV", "formation_energy_in_hse06_ev": 0.67, "formation_energy_in_r2scan_ev": 0.61, "bonds_of_the_added_F": "Hf at 2.11, Hf at 2.20, La at 2.44 Å", "atoms_with_most_spin": [{"atom": "La29", "spin": 0.25, "from_the_added_atom_angstrom": 7.3, "bonds": "O at 2.40, O at 2.50, O at 2.56, O at 2.59, O at 2.64, O at 2.67, O at 2.93, O at 3.12 Å"}, {"atom": "La38", "spin": 0.17, "from_the_added_atom_angstrom": 8.0, "bonds": "O at 2.36, O at 2.45, O at 2.46, O at 2.47, O at 2.55, O at 2.59 Å"}, {"atom": "Hf17", "spin": 0.15, "from_the_added_atom_angstrom": 6.7, "bonds": "O at 2.00, O at 2.05, O at 2.05, O at 2.05, O at 2.13 Å"}], "other_minima": [{"uncorrected_energy_over_this_in_hse06_ev": 0.24, "unpaired_electrons": 1}], "unpaired_electrons_tried_in_either_method": [1], "starts": {"HSE06": 3, "r²SCAN": 12}, "largest_force_ev_per_angstrom": 0.024, "relaxed_positions_of_atoms_that_moved_over_0.15_angstrom": {"La29": [11.02, 5.7, 3.71], "La38": [0.86, 4.59, 0.63], "O41": [9.36, 7.43, 1.72], "O42": [0.18, 6.52, 11.08], "O62": [9.8, 5.08, 6.29], "O72": [-0.2, 3.81, 2.82], "O96": [7.71, 9.39, 2.82], "F110": [5.56, 10.55, 3.21]}}, {"charge": "−1", "unpaired_electrons": 0, "carriers": "some trapped elsewhere in the film", "lowest_of_the_charges_tried_at_fermi_levels": "above 4.55 eV", "formation_energy_in_hse06_ev": 5.22, "formation_energy_in_r2scan_ev": 4.42, "correction_included_in_hse06_ev": 0.14, "bonds_of_the_added_F": "Hf at 2.11, Hf at 2.21, La at 2.45 Å", "trapped_pairs": [{"what": "a pair of electrons", "mainly_on": [{"atom": "La29", "share": 0.21, "from_the_added_atom_angstrom": 7.3, "bonds": "O at 2.42, O at 2.52, O at 2.53, O at 2.62, O at 2.77, O at 2.79, O at 2.83 Å"}, {"atom": "Hf17", "share": 0.2, "from_the_added_atom_angstrom": 6.8, "bonds": "O at 2.02, O at 2.05, O at 2.08, O at 2.13, O at 2.15 Å"}, {"atom": "La38", "share": 0.15, "from_the_added_atom_angstrom": 8.0, "bonds": "O at 2.36, O at 2.40, O at 2.49, O at 2.53, O at 2.58, O at 2.60 Å"}]}], "other_minima": [{"uncorrected_energy_over_this_in_hse06_ev": 0.15, "unpaired_electrons": 2}], "unpaired_electrons_tried_in_either_method": [0, 2], "starts": {"HSE06": 2, "r²SCAN": 17}, "largest_force_ev_per_angstrom": 0.047, "relaxed_positions_of_atoms_that_moved_over_0.15_angstrom": {"Hf17": [10.32, 6.84, 11.5], "La24": [7.83, 5.94, 5.37], "La29": [11.05, 5.8, 3.49], "La38": [0.82, 4.66, 0.54], "O42": [-0.01, 6.29, 10.7], "O62": [9.67, 5.04, 6.51], "O70": [-0.5, 9.31, 0.04], "O72": [-0.18, 3.81, 2.76], "O73": [-0.11, 8.61, 3.16], "O80": [12.26, 5.31, 7.74], "O87": [9.96, 3.32, 8.74], "O96": [7.71, 9.4, 2.83], "O102": [2.54, 2.58, 2.63], "F110": [5.57, 10.56, 3.22]}}]}